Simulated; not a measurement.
{"material": "amorphous Al₉₂Si₈ oxide", "family": "amorphous high-κ oxides", "design": {"base": "Al", "second": "Si", "second_percent": 8, "third": null, "third_percent": 0, "fourth": null, "fourth_percent": 0, "nitrogen": 0}, "nominal_atomic_percent": {"Al": 36.22, "O": 60.63, "Si": 3.15}, "method": "One cell of this glass, which learned potentials quenched from the melt and DFT then relaxed. One cell's values scatter about the glass's. Springs kept the hot anions from pairing. So fast a quench leaves more disorder than a real glass has, and the composition may really crystallise or unmix. VASP then calculated the cells in r²SCAN+rVV10 at one k-point, without spin. A cell counts as relaxed if no force is over 0.15 eV/Å. A learned potential proposes how the ions follow a strain or a field, and directions in which it slides are pinned. That can leave one cell's modulus a fifth too high. The moduli are Voigt's averages, an upper bound. Neighbours are counted within 1.32 times the cation's usual distance to its three nearest anions, and their means are over the cations. The mean bond length averages each kind of bond's median. The formation energy is from the elements' crystals and molecules, whose runs had their own cutoff and k-meshes, with no correction. The electrons' responses are plain r²SCAN's. The spectrum is of independent electrons on a finer mesh, with the empty bands raised by HSE06's shift. Tauc's line is fitted where α is 30,000 to 200,000 per cm, and no gap is given where it ends well below the cells' lowest transitions. The index is at 633 nm, from ε∞ in a finite field, with that spectrum's dispersion.", "check_against_measurements": {"summary": "Against measurements on dense films and bulk glasses of oxides and oxynitrides, this method's mean error, and its root-mean-square error in a change, were: density 1% low and 5% (45 cases); Young's modulus 18% low and 21% (29 cases); index 1% high and 3% (34 cases); dielectric constant κ 3% low and 37% (76 cases); Tauc gap 13% low and 23% (31 cases, and 1 with no value). Over amorphous materials of all sorts, they were 1% high and 2% for 50 bond lengths, and 1% high and 13% for 53 coordination numbers. No formation energy or thermal conductivity was compared.", "properties": {"density": {"bar": "met", "least_change_taken_as_resolved": "12%"}, "Young's modulus": {"bar": "missed, with an error in a change of 21% (23% among films), against a bar of 11% and 64% for predicting no change", "least_change_taken_as_resolved": "26%"}, "refractive index": {"bar": "missed, with an error in a change of 4.1% among films, against a bar of 3.5% and 19% for predicting no change", "least_change_taken_as_resolved": "7%"}, "dielectric constant κ": {"bar": "missed, with an error in a change of 37% (45% among films), against a bar of 15% and 90% for predicting no change", "least_change_taken_as_resolved": "57%"}, "Tauc gap": {"bar": "missed, with an error in a change of 23%, against a bar of 9% and 39% for predicting no change", "least_change_taken_as_resolved": "26%"}, "mean bond length": {"bar": "missed, with an error in a change of 2.7% among films, against a bar of 2% and 22% for predicting no change", "least_change_taken_as_resolved": "4%"}, "mean coordination number": {"bar": "missed, with an error in a change of 13% (15% among films), against a bar of 10% and 69% for predicting no change", "least_change_taken_as_resolved": "17%"}}}, "atoms_in_the_cell": {"Al": 36, "O": 60, "Si": 3}, "density_g_per_cm3": 3.226, "youngs_modulus_gpa": 166.224, "mean_coordination": 4.564, "mean_bond_length_angstrom": 1.796, "formation_energy_ev_per_atom": -3.219, "static_dielectric_constant": 8.516, "refractive_index": 1.681, "tauc_gap_ev": 5.848, "bulk_modulus_gpa": 113.267, "shear_modulus_gpa": 66.203, "electronic_dielectric_constant": 2.786, "hse06_gap_between_levels_at_gamma_ev": 5.674, "failures": [], "structure_from_the_learned_potential": {"cubic_cell_side_angstrom": 10.135, "positions_angstrom": {"Al": [[8.296, 0.241, 2.297], [2.473, 10.103, 1.203], [0.479, 8.15, 1.661], [6.693, 3.952, 7.294], [3.119, 5.071, 4.746], [9.474, 3.316, 7.393], [1.499, 7.875, 9.022], [8.154, 9.026, 8.199], [6.211, 7.465, 9.114], [6.051, 7.265, 2.615], [3.784, 8.363, 4.474], [0.221, 9.157, 6.475], [9.896, 0.751, 0.022], [1.758, 0.159, 3.799], [5.895, 5.456, 5.229], [8.603, 3.556, 1.582], [8.636, 2.974, 4.165], [5.67, 3.466, 2.841], [2.329, 0.462, 8.343], [5.533, 10.103, 0.508], [1.019, 6.964, 4.47], [8.253, 6.415, 0.386], [1.005, 5.339, 0.459], [3.927, 7.262, 0.365], [4.988, 0.252, 3.103], [1.244, 5.214, 7.255], [8.691, 6.326, 6.657], [5.226, 9.771, 6.885], [4.87, 2.442, 5.361], [1.39, 2.915, 2.722], [3.665, 5.13, 2.126], [7.622, 1.949, 9.581], [5.834, 4.3, 10.089], [3.789, 6.957, 7.206], [4.66, 1.895, 8.478], [8.486, 7.156, 3.624]], "O": [[6.765, 6.586, 4.163], [5.146, 8.579, 3.34], [5.991, 1.248, 9.534], [8.552, 0.396, 9.035], [2.04, 0.984, 6.691], [1.082, 8.834, 4.977], [0.417, 7.143, 0.121], [9.623, 5.18, 7.597], [5.35, 3.646, 8.501], [4.534, 6.836, 8.782], [0.16, 2.415, 8.952], [6.387, 10.015, 5.367], [2.443, 4.299, 3.18], [6.682, 5.81, 9.818], [1.44, 3.479, 0.91], [3.259, 3.195, 5.517], [8.306, 1.22, 3.885], [2.084, 6.791, 7.749], [8.803, 1.733, 1.067], [3.481, 10.122, 4.22], [4.803, 4.786, 3.76], [7.986, 7.786, 9.451], [9.341, 5.022, 0.757], [6.045, 3.694, 5.677], [1.805, 8.99, 2.432], [5.186, 1.977, 3.676], [2.63, 5.949, 0.906], [1.578, 4.64, 8.97], [1.565, 5.568, 5.543], [8.314, 8.994, 3.765], [4.809, 6.448, 1.721], [2.921, 2.316, 8.894], [4.143, 0.385, 1.477], [8.937, 0.064, 6.208], [2.862, 6.913, 4.032], [4.052, 0.067, 8.422], [4.296, 5.758, 6.033], [4.771, 3.875, 1.332], [6.43, 8.805, 7.823], [7.405, 3.688, 3.024], [5.08, 1.478, 6.782], [5.475, 8.381, 0.337], [9.21, 7.95, 7.222], [1.124, 9.25, 8.002], [6.574, 0.229, 1.959], [9.549, 9.534, 1.302], [4.167, 8.418, 6.24], [1.497, 0.571, 9.984], [2.695, 8.503, 0.042], [9.829, 3.389, 2.925], [0.073, 7.01, 2.902], [1.077, 3.398, 6.795], [7.717, 7.076, 1.959], [9.351, 6.605, 5.068], [7.879, 2.953, 8.12], [7.023, 5.688, 6.782], [1.197, 1.854, 4.507], [1.789, 1.247, 2.321], [7.204, 3.371, 0.472], [8.747, 3.346, 5.794]], "Si": [[1.891, 2.345, 5.885], [1.59, 3.07, 9.461], [7.922, 10.106, 4.944]]}}, "structure_relaxed_by_dft": {"cubic_cell_side_angstrom": 10.124, "positions_angstrom": {"Al": [[8.303, 0.241, 2.291], [2.477, 10.103, 1.205], [0.497, 8.136, 1.662], [6.678, 3.959, 7.294], [3.117, 5.06, 4.743], [9.458, 3.317, 7.39], [1.487, 7.864, 9.019], [8.147, 9.018, 8.182], [6.208, 7.452, 9.094], [6.051, 7.267, 2.601], [3.775, 8.355, 4.461], [0.229, 9.168, 6.47], [9.891, 0.75, 0.015], [1.759, 0.166, 3.798], [5.885, 5.455, 5.22], [8.588, 3.553, 1.579], [8.628, 2.975, 4.16], [5.664, 3.468, 2.832], [2.325, 0.455, 8.334], [5.544, 10.084, 0.514], [1.018, 6.945, 4.467], [8.254, 6.411, 0.373], [1.001, 5.326, 0.464], [3.922, 7.255, 0.367], [4.994, 0.254, 3.104], [1.242, 5.211, 7.253], [8.677, 6.324, 6.652], [5.213, 9.757, 6.871], [4.868, 2.438, 5.354], [1.388, 2.916, 2.716], [3.655, 5.133, 2.132], [7.616, 1.946, 9.571], [5.819, 4.297, 10.079], [3.779, 6.949, 7.196], [4.655, 1.882, 8.469], [8.481, 7.135, 3.615]], "O": [[6.755, 6.573, 4.149], [5.141, 8.571, 3.335], [5.985, 1.239, 9.524], [8.541, 0.397, 9.023], [2.006, 0.974, 6.687], [1.083, 8.818, 4.971], [0.405, 7.13, 0.123], [9.608, 5.18, 7.593], [5.336, 3.636, 8.494], [4.525, 6.83, 8.772], [0.155, 2.41, 8.937], [6.371, 10.005, 5.353], [2.431, 4.298, 3.179], [6.681, 5.797, 9.8], [1.437, 3.474, 0.908], [3.253, 3.183, 5.506], [8.3, 1.22, 3.875], [2.075, 6.79, 7.743], [8.797, 1.73, 1.063], [3.482, 10.119, 4.223], [4.788, 4.775, 3.76], [7.982, 7.779, 9.429], [9.327, 5.006, 0.746], [6.036, 3.694, 5.677], [1.812, 8.987, 2.439], [5.192, 1.976, 3.671], [2.618, 5.946, 0.909], [1.578, 4.636, 8.961], [1.565, 5.559, 5.543], [8.311, 8.975, 3.761], [4.8, 6.445, 1.723], [2.922, 2.312, 8.871], [4.15, 0.378, 1.476], [8.925, 0.075, 6.202], [2.863, 6.899, 4.018], [4.042, 0.055, 8.402], [4.287, 5.744, 6.033], [4.757, 3.878, 1.333], [6.421, 8.797, 7.807], [7.397, 3.693, 3.022], [5.071, 1.471, 6.772], [5.477, 8.365, 0.337], [9.201, 7.948, 7.196], [1.104, 9.244, 8.015], [6.581, 0.221, 1.959], [9.558, 9.525, 1.302], [4.154, 8.407, 6.227], [1.506, 0.593, 9.977], [2.679, 8.495, 0.055], [9.816, 3.38, 2.914], [0.084, 6.991, 2.895], [1.076, 3.399, 6.795], [7.715, 7.06, 1.948], [9.34, 6.579, 5.059], [7.864, 2.959, 8.117], [7.009, 5.692, 6.779], [1.182, 1.852, 4.5], [1.805, 1.257, 2.32], [7.182, 3.358, 0.481], [8.746, 3.333, 5.791]], "Si": [[1.878, 2.342, 5.879], [1.59, 3.06, 9.449], [7.912, 10.095, 4.935]]}}, "run_times": ["melt and quench on the learned potential PET-MAD-S 1.6 (with VASP's single points, to correct its pressure), 6 runs (99 to 102 atoms): 4,738 to 6,666 s each on 4 vCPUs (AMD EPYC, Intel Xeon).", "r²SCAN+rVV10 relaxation in VASP, 6 runs (99 to 102 atoms): 157 to 335 s each on 16 vCPUs (AMD EPYC, Intel Xeon).", "r²SCAN response to a field in VASP, 4 runs (99 atoms): 438 to 477 s each on 16 vCPUs (AMD EPYC, Intel Xeon).", "r²SCAN+rVV10 force constants in VASP, 4 runs (99 atoms): 387 to 572 s each on 16 vCPUs (AMD EPYC).", "r²SCAN+rVV10 elastic constants in VASP, 6 runs (99 to 102 atoms): 466 to 817 s each on 16 vCPUs (AMD EPYC, Intel Xeon).", "HSE06 levels in VASP, 4 runs (99 atoms): 70 to 92 s each on 16 vCPUs (AMD EPYC, Intel Xeon).", "r²SCAN optical spectrum in VASP, 4 runs (99 atoms): 223 to 853 s each on 16 vCPUs (AMD EPYC, Intel Xeon)."]}